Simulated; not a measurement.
{"formula": "Tl2CrNp2S6", "space_group": "C2/m", "property": "Bader charges", "method": {"name": "r²SCAN+rVV10, with Bader's analysis of the density", "program": "our DFT code", "known_error": "In our tests on over 100 crystals, our DFT code's and VASP's mean charges of an element differed by 0.01 e in the median, and by about 0.3 e at most, in perchlorates, where our DFT code's match a calculation with all the electrons."}, "notes": ["Sites are numbered by element in the order of the structure's list, and are given only where an element's atoms differ by 0.05 e or more.", "A range is over the atoms of one site, which the magnetic order or its distortion makes unlike.", "A Bader charge is not an oxidation state: in a salt it's usually smaller, and in an alloy it also counts how the atoms share the space.", "Our own script averages the atoms' charges, and gives any maximum of the density on a bond between two like atoms of a non-metal or metalloid to those atoms.", "The remaining notes are on the crystal's structure and ground state.", "A partly filled 5f shell has several states in r²SCAN, and a calculation can end in one that is up to 0.1 eV per atom above the lowest, with another gap and another ranking of the magnetic orders.", "The ground state's moments on neptunium are the spins alone, without the orbital moments that spin–orbit coupling brings. The real moments on neptunium, and their order, may be quite different, or they may vanish.", "r²SCAN puts the filled 5f levels of neptunium too high and the empty ones too low, so the real gap may be much wider than r²SCAN's. The ground state leaves out spin–orbit coupling, which may narrow or close its gap.", "r²SCAN+rVV10 can choose the wrong magnetic order, or give one to a crystal that really has none."], "caution": "The crystal's structure or ground state is in some doubt; see the notes after the results.", "structure": {"cell": {"a": 6.765, "b": 11.485, "c": 7.779, "beta": 107.26}, "sites": [["Tl", "4g", 0, 0.1729, 0], ["Cr", "2c", 0, 0, 0.5], ["Np", "4h", 0, 0.3321, 0.5], ["S", "4i", 0.2339, 0, 0.307], ["S", "8j", 0.2217, 0.1524, 0.6913]], "relaxed_in": "r²SCAN+rVV10", "starting_structure": "a calculated one from the Alexandria database"}, "values": {"mean_charges_e": {"Tl": 0.63, "Cr": 1.4, "Np": 1.94, "S": -1.09}, "charges_of_unlike_sites_e": {"Np": {"from": 1.9, "to": 1.98}}, "mean_basin_volumes_Å3": {"Tl": 31.1, "Cr": 10.4, "Np": 19.7, "S": 28.4}}, "ground_state": {"method": "r²SCAN+rVV10", "program": "our DFT code", "energy_above_hull_meV_per_atom": null, "magnetic_order": "ferromagnetic"}, "notes_on_the_results": {"notes": ["The basins leave out 2% of the cell, where the density is under 0.001 electrons per bohr³.", "The remaining notes are on the crystal's structure and ground state.", "An order of the f orbitals shifts atoms by up to 0.05 Å, which is averaged out in the structure that is given.", "The d and f electrons can settle in several states here, and a plain start needn't reach the lowest. So after a first relaxation and search of the magnetic orders, our DFT code searched for it, on coarse settings and with no symmetry imposed. The r²SCAN+rVV10 structure and order were then found again, starting from that search's orbitals, which may have less symmetry than the structure that is given. A lower state may still exist, as in a larger cell. The crystal isn't compared with competing phases, since their orbitals weren't searched in that way. The ground state wasn't run with spin–orbit coupling, since such a run can't be started from chosen orbitals here."]}, "run_times": {"this_property": ["Our DFT code, r²SCAN+rVV10 single point with Bader charges (11 atoms, 192 k-points, spin-polarised): 14 min on 4 vCPUs (Intel Xeon)."]}}